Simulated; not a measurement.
{"formula": "Rh2Sn", "space_group": "Pnma", "property": "surface energy and work function", "of": {"face": "(2 1 0)", "termination": "RhSn, with Rh at 0.13 Å beneath it as cut"}, "method": {"name": "r²SCAN on a slab", "program": "dft", "known_error": "In our r²SCAN tests, work functions were 0.2 eV too low on average and up to 0.7 (37 faces of 16 crystals), and five elements' mean surface energies within 21% of measurement; compounds' are untested."}, "notes": ["The surface stress is rough: in our test on one face of a metal, it went from 0.8 to 1.9 N/m with the mesh and the thickness.", "The cut breaks 24.6 Rh–Sn (2.64 to 2.93 Å) and 22.1 Rh–Rh (2.80 to 3.16 Å) bonds per nm², for the two new faces together.", "The slab is bare and stoichiometric. A learned potential (PET-OMat) chose its cut and starting positions, from which r²SCAN relaxed it. A reconstruction may have been missed, and no other thickness was tried.", "The values leave out spin–orbit coupling."], "caution": "The crystal's structure or ground state is in some doubt; see the notes after the results.", "values": {"surface_energy_J_per_m2": 1.48, "work_function_eV": 4.66, "tensile_surface_stress_averaged_over_directions_N_per_m": 3.2, "outer_atoms_move_out_from_slab_middle_A": {"Sn": 0.08, "Rh": -0.19}}, "structure": {"cell": {"a": 5.544, "b": 4.235, "c": 8.039}, "sites": [["Rh", "4c", 0.0463, 0.25, 0.2245], ["Rh", "4c", 0.1688, 0.25, 0.5694], ["Sn", "4c", 0.1907, 0.25, 0.8988]], "relaxed_in": "r²SCAN", "starting_structure": "a measured one from the Crystallography Open Database", "slab": {"atoms": 60, "thickness_A": 11.6, "surface_cell": {"a": 8.04, "b": 10.12, "gamma": 90.0}}}, "ground_state": {"method": "r²SCAN", "program": "dft", "energy_above_hull_meV_per_atom": 0, "magnetic_order": "ferromagnetic", "kind_of_order_is_decided_in_this_method": false}, "notes_on_the_results": {"notes": ["The slab loses the crystal's weak moments, of up to 0.21 μB, so its energy is counted from the crystal without them.", "The remaining notes are on the crystal's structure and ground state.", "The magnetic order is undecided, since the lowest states are too close to rank with confidence. DFT often gives a metal weak moments that the real one lacks, so this one's may not be real."]}, "run_times": {"this_property": ["The learned potential PET-OMat, first guess at the structure, which DFT may not use (12 atoms): 9 s on 4 vCPUs (Intel Xeon).", "The learned potential PET-OMat, screening and relaxations of candidate slabs, 3 runs (at most 96 atoms): from 30 s (1 face) to 2.2 min (15 faces) on 16 vCPUs (Intel Xeon), summing to 3.4 min.", "r²SCAN relaxation in a fixed cell, 6 runs (spin-polarised, cell with vacuum): from 4.4 min (24 atoms, 63 k-points, 5 steps) to 43 min (60 atoms, 20 k-points, 5 steps) on 16 vCPUs, summing to 1.8 h.", "r²SCAN single point, 9 runs: from 26 s (12 atoms, 1,092 k-points) to 4.2 min (24 atoms, 130 k-points, spin-polarised, cell with vacuum) on 16 vCPUs, summing to 19 min.", "Together these used 34 vCPU-hours.", "These runs were for 4 cuts of its faces together."]}}